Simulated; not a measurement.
{"formula": "Y3ScPd2", "space_group": "Immm", "property": "Bader charges", "method": {"name": "r²SCAN, with Bader's analysis of the density", "program": "our DFT code", "known_error": "In our tests on over 100 crystals, our DFT code's and VASP's mean charges of an element differed by 0.01 e in the median, and by about 0.3 e at most, in perchlorates, where our DFT code's match a calculation with all the electrons."}, "notes": ["Sites are numbered by element in the order of the structure's list, and are given only where an element's atoms differ by 0.05 e or more.", "A Bader charge is not an oxidation state: in a salt it's usually smaller, and in an alloy it also counts how the atoms share the space.", "Our own script averages the atoms' charges, and gives any maximum of the density on a bond between two like atoms of a non-metal or metalloid to those atoms.", "Electrons between the atoms, as in an electride, count as an atom's unless the density has a maximum there."], "caution": "The crystal's structure or ground state is in some doubt; see the notes after the results.", "structure": {"cell": {"a": 4.225, "b": 4.855, "c": 14.442}, "sites": [["Y", "2a", 0, 0, 0], ["Y", "4j", 0.5, 0, 0.1855], ["Sc", "2c", 0.5, 0.5, 0], ["Pd", "4j", 0.5, 0, 0.3764]], "relaxed_in": "r²SCAN", "starting_structure": "a calculated one from the Alexandria database"}, "values": {"mean_charges_e": {"Y": 1.27, "Sc": 1.1, "Pd": -2.45}, "charges_of_unlike_sites_e": {"Y1": 0.93, "Y2": 1.44}, "mean_basin_volumes_Å3": {"Y": 20.1, "Sc": 15.0, "Pd": 36.4}}, "ground_state": {"method": "r²SCAN", "program": "our DFT code", "energy_above_hull_meV_per_atom": 102, "magnetic_order": "none"}, "notes_on_the_results": {"notes": ["The remaining notes are on the crystal's structure and ground state.", "Started from a learned potential's guess instead, DFT relaxes the crystal into another form, with space group Immm and 24.43 Å³ per atom, which is 20 meV per atom lower, and which the energy above the hull doesn't count."]}, "run_times": {"this_property": ["Our DFT code, r²SCAN single point with Bader charges (6 atoms, 576 k-points): 39 s on 4 vCPUs (Intel Xeon)."]}}